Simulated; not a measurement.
{"formula": "Sr2Pt4CuAl3", "space_group": "P-4m2", "property": "orbital make-up of the electronic states", "method": {"name": "r²SCAN, with Löwdin's projections of the states", "program": "our DFT code", "known_error": "In our tests on 61 crystals, our DFT code and VASP agreed within 0.05 eV on a centre and 1 point on a share nine times in ten, but another choice of orbitals often changes a share by 10 to 60% of itself, and typically moves a centre by 0.1 eV, or by 0.3 for an early metal's d and 0.7 for a metal's p."}, "notes": ["Our DFT code projects the states on free atoms' orbitals, made orthogonal by Löwdin's method, and our own script averages over energy, so counts and shares are approximate.", "A shell's centre is the mean energy of the middle 80% of its filled states, over all its element's atoms, and its marks are the means around their 10% and 90% points. Its count includes its share of the bonds, so a formally empty shell has one too.", "Energies are from the Fermi level, and states are counted down to −12 eV, or −17 for Al 3p. A shell may have gaps between its marks, so its centre is a mean and needn't be a level. Weight in a distant band can pull a mark far out, and the centre too.", "Densities of states are of both spins, and are converged to about 5%, except beside narrow peaks and in dips. Those at the Fermi level are averaged over about 0.1 eV, so beside a steep edge they take in its tail.", "The rest of the states lies in shells that aren't named, such as most elements' outer s, or in no orbital, as between the atoms. Most metals' empty p shells aren't projected on, so their neighbours' counts and shares take in part of that weight.", "The empty d shell of Sr is projected on for the shares, and not for the counts.", "The d shell of Sr is wide enough to take in part of the neighbours' states, so its weight at the Fermi level can be too high.", "These states are calculated without spin–orbit coupling, which would split Pt 5d."], "structure": {"cell": {"a": 4.362, "c": 10.178}, "sites": [["Sr", "2g", 0, 0.5, 0.2529], ["Pt", "1a", 0, 0, 0], ["Pt", "1b", 0.5, 0.5, 0], ["Pt", "2g", 0, 0.5, 0.6326], ["Cu", "1c", 0.5, 0.5, 0.5], ["Al", "1d", 0, 0, 0.5], ["Al", "2g", 0, 0.5, 0.8783]], "relaxed_in": "r²SCAN", "starting_structure": "a calculated one from the Alexandria database"}, "values": {"filled_shells": {"Pt 5d": {"electrons_per_atom": 9.2, "centre_eV": -3.65, "lower_mark_eV": -5.1, "upper_mark_eV": -2.1}, "Cu 3d": {"electrons_per_atom": 9.8, "centre_eV": -2.5, "lower_mark_eV": -4.0, "upper_mark_eV": -1.4}, "Al 3p": {"electrons_per_atom": 2.2, "centre_eV": -3.39, "lower_mark_eV": -6.0, "upper_mark_eV": -0.5}}, "states_at_the_fermi_level_per_eV_per_atom": 0.4, "mean_states_per_eV_per_atom_in_ranges_from_the_fermi_level": {"−1.5 to 0 eV": 0.41, "−0.3 to 0 eV": 0.43, "0 to 0.3 eV": 0.43, "0 to 1.5 eV": 0.45}, "shares_at_the_fermi_level_percent": {"Al 3p": 34, "Pt 5d": 26, "Sr 4d": 16, "Cu 3d": 3, "the rest": 21}, "states_at_the_fermi_level_per_eV_per_atom_of_its_element": {"Sr 4d": 0.33, "Pt 5d": 0.26, "Cu 3d": 0.12, "Al 3p": 0.45}}, "ground_state": {"method": "r²SCAN", "program": "our DFT code", "energy_above_hull_meV_per_atom": 34, "magnetic_order": "none"}, "notes_on_the_results": {"notes": ["Within 1.5 eV of the Fermi level the density of states, per eV and atom and averaged over about 0.1 eV, is highest (0.78) at the lower end of that range. Within 1.5 eV of the Fermi level it is lowest (0.28) at −0.50 eV."]}, "run_times": {"this_property": ["Our DFT code, r²SCAN single point with density of states, 2 runs (10 atoms, 256 k-points, 1,575-point k-mesh for the density of states): 23 s each on 16 vCPUs (AMD EPYC).", "Of these, the runs added for the analysis of the shells (methods run: r²SCAN) used 6.1 vCPU-minutes.", "Of these, the runs added for the analysis of the Fermi level (methods run: r²SCAN) used 6.1 vCPU-minutes.", "A calculation may also rest on runs that weren't added for it."]}}